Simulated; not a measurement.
{"formula": "C12H20Si2", "space_group": "C222_1", "property": "band gap", "method": {"name": "HSE06, without phonons or spin–orbit coupling, but for the values that name the coupling", "program": "dft", "known_error": "In our tests on crystals of molecules or rare-gas atoms, HSE06's gap was 2 to 4.6 eV narrower than our G₀W₀'s and 3.8 narrower than one measured band gap, though 0.3 above one edge of absorption."}, "notes": ["HSE06's band edges were sought on its k-mesh, at points where the ground state's bands lie at or near their edges, and where its own levels pointed to a narrower gap. So a place that symmetry doesn't fix is usually taken from those bands, and is only rough.", "Coordinates of k are in the reciprocal axes of the conventional cell."], "structure": {"cell": {"a": 9.882, "b": 10.359, "c": 12.468}, "sites": [["Si", "8c", 0.028, 0.2048, 0.1582], ["C", "8c", 0.0299, 0.2671, 0.8075], ["C", "8c", 0.0787, 0.3723, 0.1166], ["C", "8c", 0.0994, 0.1472, 0.832], ["C", "8c", 0.1189, 0.1482, 0.4241], ["C", "8c", 0.1419, 0.0394, 0.848], ["C", "8c", 0.1796, 0.0933, 0.1337], ["H", "8c", -0.0073, 0.438, 0.1257], ["H", "8c", 0.0526, 0.2802, 0.6347], ["H", "8c", 0.0961, 0.3511, 0.8169], ["H", "8c", 0.0893, 0.1306, 0.5072], ["H", "8c", 0.1114, 0.3759, 0.0328], ["H", "8c", 0.1605, 0.0582, 0.3926], ["H", "8c", 0.1619, 0.4081, 0.1663], ["H", "8c", 0.1986, 0.2214, 0.4226], ["H", "8c", 0.2143, 0.1082, 0.0511], ["H", "8c", 0.2618, 0.1227, 0.1874]], "relaxed_in": "r²SCAN+rVV10", "starting_structure": "a measured one from the Crystallography Open Database"}, "values": {"band_gap_eV": 6.05, "gap_type": "indirect, but nearly direct", "valence_top_at": "near k = (0, 0, 0.25)", "conduction_bottom_at": "Γ", "least_direct_gap_eV": 6.06, "least_direct_gap_at": "Γ", "band_gap_with_spin_orbit_eV": 6.05}, "ground_state": {"method": "r²SCAN+rVV10", "program": "dft", "energy_above_hull_meV_per_atom": 202, "band_gap_eV": 5.13, "magnetic_order": "none"}, "notes_on_the_results": {"notes": ["At their nearest, the two edges' k-points lie 0.13 Å⁻¹ apart.", "Spin–orbit coupling doesn't change the gap in r²SCAN on this structure, and so is taken not to change HSE06's.", "The remaining notes are on the crystal's structure and ground state.", "Its volume ends 8% smaller than in the measured structure from which it began. The calculation leaves out thermal and zero-point expansion."]}, "run_times": {"this_property": ["HSE06 single point with band energies (68 atoms, 8 k-points, bands at 4 k-points): 38 s on 16 vCPUs (Intel Xeon).", "r²SCAN single point (68 atoms, 16 k-points): 31 s on 4 vCPUs (Intel Xeon).", "r²SCAN single point (68 atoms, 72 k-points): 35 s on 16 vCPUs (Intel Xeon).", "r²SCAN single point with band energies, 2 runs (68 atoms, 16 k-points): 22 s (bands at 41 k-points) and 25 s (bands at 12 k-points) on 16 vCPUs.", "r²SCAN+SOC single point with band energies (68 atoms, 16 k-points, with a search for the band edges over many further k-points): 76 s on 16 vCPUs (AMD EPYC).", "Together these used 54 vCPU-minutes.", "Of these, the runs added for a study of the band edges with spin–orbit coupling (methods run: r²SCAN, r²SCAN+SOC) used 44 vCPU-minutes.", "A calculation may also rest on runs that weren't added for it."]}}